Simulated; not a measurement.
{"formula": "RbBr", "space_group": "Fm-3m", "property": "the elastic constants, and the bulk, shear and Young's moduli", "method": {"name": "small strains, starting from the crystal as relaxed in r²SCAN+D3", "program": "our DFT code", "run_in": "r²SCAN+D3", "as_run": ["Our DFT code strained the relaxed crystal, in r²SCAN+D3."], "in_general": "The cell is strained slightly along each independent direction, its atoms are relaxed, and the elastic constants are read from the stresses, in the ground state's own method and magnetic order. The moduli are Hill's means for a dense polycrystal at 0 K. They say how a perfect crystal gives at first, and nothing of when it yields or breaks. Our DFT code, VASP or ABINIT gives the forces and stresses, and our own scripts fit the constants to them. Outside our DFT code they also relax the atoms, and they correct VASP's stress for its cutoff."}, "notes": ["Our DFT code strained the relaxed crystal, in r²SCAN+D3."], "caution": "Some of these results are doubtful; see the notes after them.", "structure": {"cell": {"a": 6.865}, "sites": [["Rb", "4a", 0, 0, 0], ["Br", "4b", 0.5, 0.5, 0.5]], "relaxed_in": "r²SCAN+D3", "starting_structure": "a measured one from the Crystallography Open Database"}, "values": {"bulk_modulus_in_GPa": 15, "shear_modulus_in_GPa": 7, "Young's_modulus_in_GPa": 19}, "notes_on_the_results": {"notes": ["Elastic constants in GPa (atoms relaxed under strains of about 1%): C₁₁ = 38.7, C₁₂ = 3.5, C₄₄ = 3.7.", "A polycrystal, by Hill's mean: bulk modulus 15.2 GPa, shear modulus 7.4 GPa, Young's modulus 19.0 GPa, Poisson's ratio 0.29. The crystal is so anisotropic that the mean is only a rough guide, since Reuss's and Voigt's bounds put the shear modulus between 5.5 and 9.3 GPa."]}, "run_times": {"this_calculation": ["Our DFT code, r²SCAN+D3 relaxation in a fixed cell for the elastic constants, 2 runs (2 atoms, 6×6×6 k-mesh, 1 step): 4 s each on 4 vCPUs (Intel Xeon)."]}}